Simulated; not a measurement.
{"formula": "Ba2AgAu4Zn3", "space_group": "P-4m2", "property": "electric field gradients and quadrupole couplings", "method": {"name": "r²SCAN", "program": "dft", "known_error": "These runs use's own PAW data, which differ from the ground state's."}, "notes": ["The gradients are for atoms at rest. Vzz is the tensor's principal value of largest size. A coupling is the size of eQVzz/h, for the isotope's tabulated quadrupole moment Q (Stone, IAEA, INDC(NDS)-0833, 2021). A site's number counts its element's sites in the structure's order.", "Spin–orbit coupling is left out, which can move the gradients at and beside Au. In our tests it moved some heavy elements' by next to nothing, and Bi's in Bi₂Se₃ by over half."], "caution": "Some of these results are doubtful; see the notes after them.", "values": {"sites": {"Ba": {"Vzz_1e21_V_per_m2": -0.9, "asymmetry": 0.38, "isotope": "137Ba", "quadrupole_coupling_size_MHz": 5.12, "highest_NQR_line_MHz": 2.62}, "Ag": {"Vzz_1e21_V_per_m2": 4.53, "asymmetry": 0.0}, "Au1": {"Vzz_1e21_V_per_m2": 22.1, "asymmetry": 0.0, "Vzz_axis": "along c", "isotope": "197Au", "quadrupole_coupling_size_MHz": 292, "highest_NQR_line_MHz": 146}, "Au2": {"Vzz_1e21_V_per_m2": 23.9, "asymmetry": 0.0, "Vzz_axis": "along c", "isotope": "197Au", "quadrupole_coupling_size_MHz": 316, "highest_NQR_line_MHz": 158}, "Au3": {"Vzz_1e21_V_per_m2": -11.4, "asymmetry": 0.55, "Vzz_axis": "along c (towards a neighbouring Zn)", "isotope": "197Au", "quadrupole_coupling_size_MHz": 151, "highest_NQR_line_MHz": 79.3}, "Zn1": {"Vzz_1e21_V_per_m2": 2.63, "asymmetry": 0.0, "isotope": "67Zn", "quadrupole_coupling_size_MHz": 7.76, "highest_NQR_line_MHz": 2.33}, "Zn2": {"Vzz_1e21_V_per_m2": -1.47, "asymmetry": 0.21, "isotope": "67Zn", "quadrupole_coupling_size_MHz": 4.32, "highest_NQR_line_MHz": 1.29}}}, "structure": {"cell": {"a": 4.756, "c": 10.24}, "sites": [["Ba", "2g", 0, 0.5, 0.2528], ["Ag", "1a", 0, 0, 0], ["Au", "1c", 0.5, 0.5, 0.5], ["Au", "1d", 0, 0, 0.5], ["Au", "2g", 0, 0.5, 0.8634], ["Zn", "1b", 0.5, 0.5, 0], ["Zn", "2g", 0, 0.5, 0.61]], "relaxed_in": "r²SCAN", "starting_structure": "a calculated one from the Alexandria database"}, "ground_state": {"method": "r²SCAN", "program": "dft", "energy_above_hull_meV_per_atom": 30, "magnetic_order": "none"}, "notes_on_the_results": {"notes": ["By Löwdin's projections in the DFT code, Au1's d orbitals hold 9.77 electrons, and dxy + dx²−y² − (dxz + dyz)/2 − dz² is 0.00, with z along the axis of Vzz; Au2's d orbitals hold 9.77 electrons, and dxy + dx²−y² − (dxz + dyz)/2 − dz² is 0.00, with z along the axis of Vzz; Au3's d orbitals hold 9.77 electrons, and dxy + dx²−y² − (dxz + dyz)/2 − dz² is 0.00, with z along the axis of Vzz. These counts move charge from anions to cations, so they compare only between sites with like neighbours, and to about 0.03 electron. A positive imbalance makes Vzz more positive, but uneven p orbitals, which aren't counted, often outweigh it.", "The gradient at Au1, Au2 and Au3 is less sure than the known error says. Those of linear gold(I) were 11 to 38% too small, and those of square-planar gold(III) up to 1.9 mm/s off, most of all where the measured one is near zero.", "At Ba, Ag, Zn1 and Zn2, a coarser mesh of k-points may change the gradient by up to a quarter, or by 0.04 × 10²¹ V/m² where it is small."]}, "run_times": {"this_property": ["r²SCAN single point with electric field gradients (10 atoms, 1,690 k-points): 89 s on 4 vCPUs (Intel Xeon).", "r²SCAN single point with electric field gradients on a coarser k-mesh as a check (10 atoms, 784 k-points): 40 s on 4 vCPUs (Intel Xeon).", "r²SCAN single point (10 atoms, 384 k-points): 56 s on 4 vCPUs (AMD EPYC).", "Together these used 12 vCPU-minutes."]}}